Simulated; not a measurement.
{"formula": "Cd3ZnTe4", "space_group": "I-42m", "property": "surface energy and band edges", "of": {"face": "(1 1 0)", "terminations": ["CdZnTe2, with Te at 2.15 Å beneath it as cut", "Te, with 2 Cd at 0.11 Å beneath it as cut"]}, "method": {"name": "r²SCAN+rVV10 on a slab, with HSE06 for the band edges that are marked so", "program": "dft", "known_error": "In our tests on ten faces, ionisation energies were on average 0.4 eV off in HSE06 and 0.8 in r²SCAN, and up to 1.1 and 1.7 too low (MgO), and seven faces' affinities 0.3 and 0.4 eV off on average, and up to 0.9 and 1.2; the surface energy is untested."}, "notes": ["The cut breaks 5.2 Cd–Te (2.81 to 2.83 Å) and 1.7 Zn–Te (2.64 Å) bonds per nm², for the two new faces together.", "The slab's two sides differ, so its energy and stress are their means, and any pair of numbers is in the order of the terminations.", "The slab is bare and stoichiometric. A learned potential (PET-OMat) chose its cut and starting positions, from which r²SCAN+rVV10 relaxed it, with its middle held. A reconstruction may have been missed.", "The remaining notes are on the crystal's structure and ground state.", "The gap in r²SCAN+rVV10 is typically 20 to 30% too narrow, by our tests.", "With spin–orbit coupling a gap in r²SCAN+rVV10 is usually too narrow, so it needn't be nearer the real one than the gap without."], "structure": {"cell": {"a": 6.409, "c": 12.79}, "sites": [["Cd", "2a", 0, 0, 0], ["Cd", "4d", 0, 0.5, 0.25], ["Zn", "2b", 0, 0, 0.5], ["Te", "8i", 0.2377, 0.2377, 0.3803]], "relaxed_in": "r²SCAN+rVV10", "starting_structure": "a calculated one from the Alexandria database", "slab": {"atoms": 40, "thickness_A": 22.7, "surface_cell": {"a": 7.84, "b": 7.84, "gamma": 109.4}}}, "values": {"mean_surface_energy_J_per_m2": 0.38, "ionisation_energy_eV": [5.51, 5.47], "electron_affinity_eV": [4.21, 4.17], "ionisation_energy_hse06_eV": [5.74, 5.7], "electron_affinity_hse06_eV": [4.03, 3.99], "mean_tensile_surface_stress_averaged_over_directions_N_per_m": 0.3, "outer_atoms_move_out_from_slab_middle_A": [{"Te": 0.24, "Cd": -0.57, "Zn": -0.58}, {"Te": 0.19}]}, "ground_state": {"method": "r²SCAN+rVV10", "program": "dft", "energy_above_hull_meV_per_atom": 4, "magnetic_order": "none"}, "notes_on_the_results": {"notes": ["The values leave out spin–orbit coupling, which takes the crystal's gap from 1.30 to 1.03 eV, and can move both band edges."]}, "run_times": {"this_property": ["The learned potential PET-OMat, first guess at the structure, which DFT may not use (8 atoms): 7 s on 4 vCPUs (AMD EPYC).", "The learned potential PET-OMat, screening and relaxations of candidate slabs, 3 runs (at most 128 atoms): from 32 s (1 face) to 3.1 min (13 faces) on 16 vCPUs (Intel Xeon), summing to 4.3 min.", "r²SCAN+rVV10 single point, 4 runs (cell with vacuum): from 17 s (24 atoms, 16 k-points) to 1.7 min (64 atoms, 8 k-points) on 16 vCPUs (AMD EPYC), summing to 3.0 min.", "r²SCAN+rVV10 single point, 9 runs: from 13 s (8 atoms, 54 k-points) to 2.7 min (24 atoms, 9 k-points, cell with vacuum) on 4 vCPUs, summing to 7.7 min.", "r²SCAN+rVV10 relaxation in a fixed cell, 2 runs (9 k-points, cell with vacuum): 55 s (16 atoms, 6 steps) and 2.8 min (24 atoms, 4 steps) on 4 vCPUs (Intel Xeon).", "r²SCAN+rVV10 relaxation in a fixed cell, 3 runs (cell with vacuum, 5 steps): from 32 s (24 atoms, 9 k-points) to 70 s (64 atoms, 3 k-points) on 16 vCPUs (AMD EPYC), summing to 2.5 min.", "r²SCAN+rVV10 relaxation in a fixed cell (40 atoms, 3 k-points, cell with vacuum, 4 steps): 5 s on one H100 GPU.", "r²SCAN+rVV10 single point with band energies, 3 runs (cell with vacuum): from 35 s (24 atoms, 16 k-points, bands at 16 k-points) to 3.0 min (64 atoms, 8 k-points, bands at 10 k-points) on 16 vCPUs (AMD EPYC), summing to 4.3 min.", "r²SCAN+rVV10 single point with band energies, 2 runs (8 atoms, bands at 1 k-point): 10 s (32 k-points) and 12 s (75 k-points) on 4 vCPUs (AMD EPYC).", "HSE06 single point (8 atoms, 75 k-points): 16 s on 16 vCPUs (AMD EPYC).", "HSE06 single point, 2 runs (4 k-points, cell with vacuum): 3.3 min (16 atoms) and 8.0 min (24 atoms) on 16 vCPUs (AMD EPYC).", "HSE06 single point (40 atoms, 2 k-points, cell with vacuum): 10 min on 32 vCPUs (AMD EPYC).", "Together these used 13 vCPU-hours and 5 s of an H100.", "These runs were for 3 cuts of its faces together."]}}